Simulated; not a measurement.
{"formula": "Cu2MgSnTe4", "space_group": "I-4", "property": "piezoelectric response", "method": {"name": "r²SCAN+rVV10, from the Berry phases and stresses of strained cells, the Born charges and the vibrations at Γ, at 0 K, with the response to a field in r²SCAN", "program": "dft", "known_error": "In our tests of r²SCAN on three crystals like wurtzite, d₃₃ was 2 to 20% from the measured one, and a soft crystal's coefficients, or those whose electrons' and atoms' parts largely cancel, can be much further off."}, "notes": ["The coefficients are the independent ones of one domain, in Voigt's notation, with x along a and y in the plane of a and b. e is for a held strain, and d for a free crystal.", "The values leave out spin–orbit coupling.", "The remaining notes are on the crystal's structure and ground state.", "The ground state's two gaps alone don't show whether spin–orbit coupling has inverted the bands.", "r²SCAN+rVV10 puts Cu's and Ag's filled d levels too high, so such a compound's gap is typically 0.6 to 1.1 eV too narrow, and can close.", "With spin–orbit coupling a gap in r²SCAN+rVV10 is usually too narrow, unless the bands are inverted, so it needn't be nearer the real one than the gap without."], "caution": "Some of these results are doubtful; see the notes after them.", "values": {"largest_longitudinal_e_C_per_m2": null, "largest_longitudinal_d_pC_per_N": null, "largest_shear_d_pC_per_N": null, "size_of_hydrostatic_d_pC_per_N": null, "largest_longitudinal_g_mV_m_per_N": null, "largest_thickness_coupling_k2_percent": null, "largest_shear_thickness_coupling_k2_percent": null, "largest_clamped_film_e31f_C_per_m2": null, "largest_harvesting_figure_GPa": null, "e_C_per_m2": null, "d_pC_per_N": null}, "structure": {"cell": {"a": 6.178, "c": 12.358}, "sites": [["Cu", "2a", 0, 0, 0], ["Cu", "2c", 0, 0.5, 0.25], ["Mg", "2b", 0, 0, 0.5], ["Sn", "2d", 0, 0.5, 0.75], ["Te", "8g", 0.2196, 0.2509, 0.1233]], "relaxed_in": "r²SCAN+rVV10", "starting_structure": "a calculated one from the Open Quantum Materials Database"}, "ground_state": {"method": "r²SCAN+rVV10", "program": "dft", "energy_above_hull_meV_per_atom": 30, "magnetic_order": "none"}, "notes_on_the_results": {"notes": ["The numbers that follow are only as calculated, and are too unsure to count as results. In r²SCAN+rVV10 the least direct gap is only 0.28 eV, under our limit of 0.3 eV, below which the response to a field may not be converged.", "Piezoelectric stress coefficients, with x along a and y in the plane of a and b: e₁₄ = 0.01, e₁₅ = −0.05, e₃₁ = −0.01 and e₃₆ = 0.08 C/m². Strain coefficients, for a free crystal, as calculated but too unsure to count: d₁₄ = 0.3, d₁₅ = −1.7, d₃₁ = −0.5 and d₃₆ = 3.2 pC/N.", "Elastic constants, with the atoms free and no field: C₁₁ = 66.4, C₁₂ = 42.0, C₁₃ = 41.6, C₃₃ = 66.0, C₄₄ = 27.2, C₆₆ = 26.8 and C₁₆ = 1.3 GPa.", "The longitudinal e is largest in size along (x, y, z) = (0.31, 0.75, 0.58), at +0.05 C/m². Of that, −0.41 comes from the electrons with the atoms held, and +0.46 from the atoms' shifts.", "A plate's most nearly longitudinal thickness vibration has a coupling k² of under 0.1%, however the plate is cut. A shear thickness vibration's k² is up to 0.1%, with the normal along (x, y, z) = (−0.29, 0.70, 0.65). Its motion is along (x, y, z) = (0.94, 0.21, 0.28), with an e of 0.05 C/m² in size and a stiffness at zero field of 22.7 GPa. The static permittivity along that normal is 15.0.", "In a film that its substrate holds in the plane, the transverse coefficient e₃₁,f, which is the charge on its faces for a stretch in the plane, is up to 0.09 C/m² in size, with the film's normal along (x, y, z) = (0.31, 0.73, 0.62). With that normal, e₃₁,f is −0.09 C/m² for a stretch along (x, y, z) = (−0.61, 0.65, −0.45), against −0.01 for one across that. Of the −0.09, +0.31 comes from the electrons with the atoms held, and −0.40 from the atoms' shifts. The harvesting figure e₃₁,f²/ε is up to 0.1 GPa, with the normal along (x, y, z) = (0.31, 0.72, 0.62), where the film's relative permittivity is 15.0.", "In size, the largest longitudinal d is 1.1 pC/N, along (x, y, z) = (0.28, 0.77, 0.58). The largest voltage coefficient g of a plate with electrodes on its faces, which is d over the free crystal's permittivity, both along its normal, is 8.4 mV m/N, along (x, y, z) = (0.28, 0.77, 0.58). The largest shear coefficient of any cut is 3.3 pC/N in size, with the field along c, and the shear in the plane normal to the field. The crystal isn't polar, so an equal pressure on all sides gives no polarisation.", "No total e here reaches 0.1 C/m², and two programs' values can differ by 0.02 C/m², so e and the figures that follow from it are rough."]}, "run_times": {"this_property": ["r²SCAN+rVV10 finite-difference Γ-point phonons with their ground state (8 atoms, 144 k-points): 1.8 min on 16 vCPUs (AMD EPYC).", "r²SCAN DFPT permittivity and Born charges with their ground state (8 atoms, 144 k-points, 10×10×10 k-mesh for the density and further k-points of its own for the field's response): 2.4 min on 16 vCPUs (AMD EPYC).", "r²SCAN+rVV10 single point with Berry-phase polarisation, 5 runs (8 atoms, 8×8×8 k-mesh): 73 s to 3.1 min each on 16 vCPUs (AMD EPYC), summing to 11 min.", "Together these used 3.9 vCPU-hours."]}}